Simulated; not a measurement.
{"formula": "Mg3Ag12Ga", "space_group": "P4/mmm", "property": "electric field gradients and quadrupole couplings", "method": {"name": "r²SCAN", "program": "dft", "known_error": "In our tests on 74 crystals, 83 quadrupole couplings of various elements lay typically 10% from the measured ones, and within 25% four times in five, though small ones can be far off."}, "notes": ["The gradients are for atoms at rest. Vzz is the tensor's principal value of largest size. A coupling is the size of eQVzz/h, for the isotope's tabulated quadrupole moment Q (Stone, IAEA, INDC(NDS)-0833, 2021). A site's number counts its element's sites in the structure's order."], "caution": "Some of these results are doubtful; see the notes after them.", "structure": {"cell": {"a": 4.121, "c": 16.325}, "sites": [["Mg", "1a", 0, 0, 0], ["Mg", "2g", 0, 0, 0.251], ["Ag", "1c", 0.5, 0.5, 0], ["Ag", "1d", 0.5, 0.5, 0.5], ["Ag", "2h", 0.5, 0.5, 0.2516], ["Ag", "4i", 0, 0.5, 0.1255], ["Ag", "4i", 0, 0.5, 0.3773], ["Ga", "1b", 0, 0, 0.5]], "relaxed_in": "r²SCAN", "starting_structure": "a calculated one from the Alexandria database"}, "values": {"sites": {"Mg1": {"Vzz_1e21_V_per_m2": null}, "Mg2": {"Vzz_1e21_V_per_m2": 0.14, "asymmetry": 0.0, "isotope": "25Mg", "quadrupole_coupling_size_MHz": 0.686, "highest_NQR_line_MHz": 0.206}, "Ag1": {"Vzz_1e21_V_per_m2": -3.44, "asymmetry": 0.0}, "Ag2": {"Vzz_1e21_V_per_m2": -2.7, "asymmetry": 0.0}, "Ag3": {"Vzz_1e21_V_per_m2": -3.04, "asymmetry": 0.0}, "Ag4": {"Vzz_1e21_V_per_m2": -3.36, "asymmetry": 0.1}, "Ag5": {"Vzz_1e21_V_per_m2": -3.2, "asymmetry": 0.12}, "Ga": {"Vzz_1e21_V_per_m2": -0.56, "asymmetry": 0.0, "Vzz_axis": "along c", "isotope": "69Ga", "quadrupole_coupling_size_MHz": 2.31, "highest_NQR_line_MHz": 1.16}}}, "ground_state": {"method": "r²SCAN", "program": "dft", "energy_above_hull_meV_per_atom": 12, "magnetic_order": "none"}, "notes_on_the_results": {"notes": ["In 10²¹ V/m², Vzz comes out as −0.05 (asymmetry 0.00) at Mg1. That isn't given as a value, since it changes much with the k-points.", "At Ga, a coarser mesh of k-points changes the gradient by 15%.", "By Löwdin's projections, Ga's p orbital along the axis of Vzz holds 0.98 electrons, and the two across it 0.89 each on average. These counts move charge from anions to cations, so they compare only between sites with like neighbours, and to about 0.03 electron. In our tests an imbalance of under 0.2 electron followed the gradient poorly.", "At Mg2, Ag1, Ag2, Ag3, Ag4 and Ag5, a coarser mesh of k-points may change the gradient by up to a quarter, or by 0.04 × 10²¹ V/m² where it is small."]}, "run_times": {"this_property": ["r²SCAN single point with electric field gradients (16 atoms, 676 k-points): 24 s on 16 vCPUs (Intel Xeon).", "r²SCAN single point with electric field gradients (16 atoms, 324 k-points): 36 s on 4 vCPUs (Intel Xeon).", "r²SCAN single point (16 atoms, 768 k-points): 17 s on 16 vCPUs (AMD EPYC).", "Together these used 13 vCPU-minutes."]}}